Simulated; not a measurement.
{"formula": "Zr2Ag2GeSiAs2", "space_group": "P-4m2", "property": "orbital make-up of the electronic states", "method": {"name": "r²SCAN, with Löwdin's projections of the states", "program": "our DFT code", "known_error": "In our tests on 61 crystals, our DFT code and VASP agreed within 0.05 eV on a centre and 1 point on a share nine times in ten, but another choice of orbitals often changes a share by 10 to 60% of itself, and typically moves a centre by 0.1 eV, or by 0.3 for an early metal's d and 0.7 for a metal's p."}, "notes": ["Our DFT code projects the states on free atoms' orbitals, made orthogonal by Löwdin's method, and our own script averages over energy, so counts and shares are approximate.", "A shell's centre is the mean energy of the middle 80% of its filled states, over all its element's atoms, and its marks are the means around their 10% and 90% points. Its count includes its share of the bonds, so a formally empty shell has one too.", "Energies are from the Fermi level, and states are counted down to −12 eV, or −17 for Zr 4d, Ge 4s, Ge 4p, Si 3p, As 4s and As 4p. A shell may have gaps between its marks, so its centre is a mean and needn't be a level. Weight in a distant band can pull a mark far out, and the centre too.", "Densities of states are of both spins, and are converged to about 5%, except beside narrow peaks and in dips. Those at the Fermi level are averaged over about 0.1 eV, so beside a steep edge they take in its tail.", "The rest of the states lies in shells that aren't named, such as most elements' outer s, or in no orbital, as between the atoms. Most metals' empty p shells aren't projected on, so their neighbours' counts and shares take in part of that weight."], "structure": {"cell": {"a": 3.764, "c": 10.287}, "sites": [["Zr", "2g", 0, 0.5, 0.2906], ["Ag", "1a", 0, 0, 0], ["Ag", "1b", 0.5, 0.5, 0], ["Ge", "1c", 0.5, 0.5, 0.5], ["Si", "1d", 0, 0, 0.5], ["As", "2g", 0, 0.5, 0.7966]], "relaxed_in": "r²SCAN", "starting_structure": "a calculated one from the Open Quantum Materials Database"}, "values": {"filled_shells": {"Zr 4d": {"electrons_per_atom": 3.1, "centre_eV": -2.91, "lower_mark_eV": null, "upper_mark_eV": -1.0}, "Ag 4d": {"electrons_per_atom": 9.8, "centre_eV": -5.52, "lower_mark_eV": -6.8, "upper_mark_eV": -3.7}, "Ge 4s": {"electrons_per_atom": 1.4, "centre_eV": -8.93, "lower_mark_eV": -11.3, "upper_mark_eV": -4.1}, "Ge 4p": {"electrons_per_atom": 2.8, "centre_eV": -3.61, "lower_mark_eV": null, "upper_mark_eV": -1.2}, "Si 3p": {"electrons_per_atom": 2.7, "centre_eV": -3.5, "lower_mark_eV": null, "upper_mark_eV": -1.2}, "As 4s": {"electrons_per_atom": 1.6, "centre_eV": -11.75, "lower_mark_eV": -12.4, "upper_mark_eV": -7.8}, "As 4p": {"electrons_per_atom": 3.9, "centre_eV": -3.65, "lower_mark_eV": -6.3, "upper_mark_eV": -1.4}}, "states_at_the_fermi_level_per_eV_per_atom": 0.18, "mean_states_per_eV_per_atom_in_ranges_from_the_fermi_level": {"−1.5 to 0 eV": 0.29, "−0.3 to 0 eV": 0.13, "0 to 0.3 eV": 0.22, "0 to 1.5 eV": 0.37}, "shares_at_the_fermi_level_percent": {"Zr 4d": 45, "As 4p": 16, "Si 3p": 12, "Ge 4p": 11, "Ag 4d": 3, "Ge 4s": 2, "the rest": 11}, "states_at_the_fermi_level_per_eV_per_atom_of_its_element": {"Zr 4d": 0.34, "Ag 4d": 0.022, "Ge 4s": 0.027, "Ge 4p": 0.16, "Si 3p": 0.18, "As 4s": 0.004, "As 4p": 0.11}}, "ground_state": {"method": "r²SCAN", "program": "our DFT code", "energy_above_hull_meV_per_atom": 104, "magnetic_order": "none"}, "notes_on_the_results": {"notes": ["Part of Zr 4d lies far down, among the s bands, which pull its lower mark down to −7.8 eV, so that isn't given as a value.", "Part of Ge 4p lies far down, among the s bands, which pull its lower mark down to −8.4 eV, so that isn't given as a value.", "Part of Si 3p lies far down, among the s bands, which pull its lower mark down to −8.8 eV, so that isn't given as a value.", "Within 1.5 eV of the Fermi level the density of states, per eV and atom and averaged over about 0.1 eV, is highest (0.57) at −1.40 eV. Within 1.5 eV of the Fermi level it is lowest (0.11) at −0.25 eV."]}, "run_times": {"this_property": ["Our DFT code, r²SCAN single point with density of states (8 atoms, 400 k-points, 2,268-point k-mesh for the density of states): 23 s on 16 vCPUs (AMD EPYC)."]}}